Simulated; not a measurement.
{"material": "amorphous Ga₄₅In₄₅Zn₁₀ oxide", "nominal_atomic_percent": {"Ga": 18.37, "In": 18.37, "O": 59.18, "Zn": 4.08}, "how_its_cells_were_made": "The learned potential PET-MAD-S 1.6 cooled 6 melts of about 98 atoms (starting temperature 3200 to 3600 K) at 70 to 80 K/ps, with its pressure corrected to DFT's, to 45% of their starting temperature, and then to 300 K in a few ps. VASP, in r²SCAN+rVV10 without spin, then relaxed each glass's atoms and volume at 0 K. Springs kept the hot anions from pairing. So fast a quench leaves more disorder than a real glass has, and the composition may really crystallise or unmix.", "cell": "Number 2 of 6. One cell's values scatter about the glass's.", "atoms_in_the_cell": {"Ga": 18, "In": 18, "O": 58, "Zn": 4}, "structure": {"method": "A learned potential's quench, last relaxed in r²SCAN+rVV10 by our DFT code.", "cubic_cell_side_angstrom": 10.681, "positions_angstrom": {"Ga": [[8.71, 4.09, 2.02], [8.65, 9.57, 3.4], [1.98, 1.95, 8.8], [4.08, 1.2, 5.52], [4.6, 3.98, 7.61], [6.47, 4.7, 10.0], [9.8, 4.97, 5.05], [0.39, 8.88, 1.09], [10.25, 7.88, 5.74], [8.84, 2.1, 4.22], [4.93, 4.94, 2.22], [8.17, 6.12, 7.42], [4.69, 10.02, 8.08], [0.61, 2.78, 1.01], [2.68, 0.5, 1.03], [1.07, 2.97, 4.89], [2.93, 2.84, 2.8], [4.13, 6.88, 6.0]], "In": [[9.81, 1.12, 7.03], [9.75, 8.88, 8.96], [1.11, 10.59, 3.7], [1.95, 10.0, 6.7], [5.38, 7.43, 9.21], [2.23, 7.32, 8.5], [7.36, 6.95, 3.94], [3.2, 5.03, 10.49], [6.05, 4.09, 4.85], [4.99, 2.01, 10.67], [1.89, 6.23, 3.43], [6.91, 1.86, 7.54], [6.11, 1.44, 2.86], [8.73, 0.58, 0.21], [4.52, 9.13, 3.94], [9.29, 3.51, 9.75], [8.14, 7.38, 0.87], [7.25, 9.05, 6.49]], "O": [[0.48, 9.38, 5.4], [5.04, 9.48, 9.74], [5.06, 4.08, 0.56], [9.72, 3.72, 3.71], [1.14, 8.98, 8.3], [3.45, 7.19, 10.16], [2.11, 9.57, 1.57], [1.39, 5.53, 9.37], [5.05, 5.26, 6.27], [6.62, 0.93, 0.85], [10.62, 1.44, 4.77], [1.18, 7.22, 1.69], [10.27, 4.42, 0.85], [4.78, 8.99, 1.93], [9.76, 7.12, 7.37], [0.23, 3.96, 6.24], [4.07, 8.3, 7.43], [2.9, 3.45, 8.17], [7.89, 9.31, 10.48], [8.08, 5.49, 5.61], [5.85, 5.71, 3.53], [2.9, 10.26, 4.78], [2.39, 3.46, 0.99], [3.61, 0.55, 7.25], [8.48, 5.94, 2.4], [0.52, 2.57, 9.78], [1.51, 1.48, 2.22], [8.62, 1.66, 8.89], [8.33, 2.21, 6.06], [2.51, 6.2, 6.79], [5.28, 2.65, 6.27], [10.29, 9.55, 2.65], [1.1, 1.16, 7.39], [1.72, 4.16, 3.59], [4.12, 1.34, 1.84], [4.9, 5.31, 8.94], [7.98, 4.74, 8.6], [7.69, 3.8, 0.42], [6.52, 6.48, 0.01], [5.84, 8.03, 5.22], [0.09, 6.48, 4.65], [4.66, 3.4, 3.27], [3.45, 5.93, 1.86], [8.04, 0.56, 3.58], [7.45, 8.55, 2.49], [3.31, 7.4, 4.41], [9.03, 9.9, 7.31], [2.73, 2.18, 4.72], [5.37, 0.39, 4.47], [5.74, 2.88, 8.92], [9.53, 2.1, 1.41], [10.54, 10.2, 10.51], [7.32, 3.09, 3.42], [10.0, 7.55, 10.59], [8.61, 8.43, 4.93], [3.11, 1.08, 10.01], [6.25, 10.61, 7.32], [7.03, 7.48, 7.86]], "Zn": [[0.44, 6.02, 0.35], [6.12, 9.63, 0.72], [3.32, 7.91, 1.28], [1.51, 4.7, 7.49]]}}, "density": {"method": "The volume that VASP's r²SCAN+rVV10 gave after the learned potential's quench.", "known_error": "It was 4% from the measured density (root mean square) in 45 oxide glasses and dense films.", "g_per_cm3": 6.15}, "thermal_conductivity": {"method": "Calculated by the harmonic theory of Allen and Feldman, in r²SCAN+rVV10 without spin, by our plane-wave PAW DFT code. That relaxed the cell's atoms again at its volume, to 0.003 eV/Å, and found its force constants by perturbation theory, at 500 eV and Γ. They were interpolated to 4×4×4 wavevectors, with the long-ranged forces of the Born charges. A mode's diffusivity sums its couplings to the others by the heat flux, and we gave that sum's delta function a Gaussian's standard deviation of 1 meV, which is four spacings of the lower half of the modes. The modes have Bose–Einstein statistics, and the structure is frozen at every temperature. Anharmonicity, the long free paths of sound waves, any electrons' heat and a film's interfaces are left out.", "known_error": "It usually reads low, and it failed its check on films. For about 55 bulk oxide glasses at room temperature, it gave a median 0.8 of the measured value, and 0.65 to 1.1 for eight in ten. About a quarter of those were measured as diffusivities, which we multiplied by our own heat capacities. For 19 oxide and nitride films the median was 0.8 too, but that range was 0.5 to 1.6, and it predicted the changes between one laboratory's films no better than assuming none. In–Zn and In–Ga–Zn oxides read 0.45 to 0.75, and no oxide of Hf or Zr could be checked. Other temperatures are nearly unchecked, and the cold values can be much lower still, as Si₃N₄'s was at 100 K.", "at_300_k_w_per_m_k": 0.824, "along_x_y_and_z_at_300_k_w_per_m_k": [0.872, 0.805, 0.796], "by_temperature_w_per_m_k": {"100 K": 0.464, "150 K": 0.612, "200 K": 0.711, "250 K": 0.778, "300 K": 0.824, "400 K": 0.88, "500 K": 0.911, "600 K": 0.929}}, "dielectric_response": {"method": "Perturbation theory in r²SCAN+rVV10 by our DFT code, on a shifted 2×2×2 mesh, with the ions' part from the harmonic modes at Γ. One soft mode can dominate that part in a cell.", "known_error": "These weren't themselves checked against measurements. In 356 oxide cells both constants were a median 2% above those of a method in VASP, whose static constant erred by about 25% against measured oxides. That one was 1.6 to 1.8 times too high for five of nine films with much La or Zr, and only 0.4 to 0.6 of the four highest measured constants, those of Nb₂O₅, SrTa₂O₆, LaLuO₃ and a bismuth borate.", "electronic_dielectric_constant": 4.13, "static_dielectric_constant": 13.8, "mean_born_charges_e": {"Ga": 3.0, "In": 3.22, "O": -2.08, "Zn": 2.15}}, "run_times": ["r²SCAN+rVV10 relaxation, perturbation theory with a field and Allen–Feldman sums in our DFT code (98 atoms): 656 s on 16 vCPUs (AMD EPYC)."]}